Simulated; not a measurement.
{"reaction": "WOBr4 + H2 → W(O)HBr3 + HBr", "what": "Exchange of Br in tetrabromooxotungsten with H2, in the gas", "about": "Each species is calculated as one uncharged molecule in vacuum, in its lowest form found, whatever its form in a real solid, liquid or vapour. Molecules are chosen to fill series, and some have never been made.", "series": ["Exchange of X in W(O)X4 with H2, in the gas", "Exchange of Br in WOBr4 with a co-reactant, in the gas"], "method": {"program": "The DFT code, in Gaussian basis sets, with all electrons and scalar relativity (X2C).", "structures": "Shapes, conformers and spins were searched with the learned potential OrbMol-v2. The lowest few of each spin were then relaxed in PBE0-D3(BJ), which also gave the harmonic vibrations. That used x2c-TZVPPall on C and H, and the energies' basis on other atoms.", "energies": "Single points on those structures, each with a search for lower electronic states, in x2c-TZVPPall (quadruple zeta from K on) with added diffuse functions, and with no counterpoise correction. Open shells are unrestricted, and so is a singlet where that lowers it. Each species has the spin that is lowest in ωB97M-V, which is the main method. ωB97M(2) is a double hybrid.", "CCSD(T)": "On restricted Hartree–Fock orbitals, in x2c-TZVPPall, plus MP2's change on going to x2c-QZVPPall with added diffuse functions. Hf to Hg instead have cc-pwCVTZ-PP and cc-pwCVQZ-PP, with core potentials. The valence is correlated, with any shells just under it, and the rest is frozen. It isn't extrapolated to a complete basis.", "thermal_terms": "An ideal gas at 1 bar, of rigid rotors with PBE0-D3(BJ)'s unscaled harmonic vibrations. The entropy of modes under about 100 cm⁻¹ is damped by Grimme's formula. Only one conformer counts, so entropies and free energies of floppy molecules are rough. All the methods share these terms, and the spin–orbit shift.", "charges_and_bond_orders": "Intrinsic charges and spin populations come from the DFT code's own form of intrinsic atomic orbitals, and bond orders are Wiberg–Mayer indices in similar orbitals.", "spin_orbit_coupling": "Its shift is that of self-consistent two-component PBE0, in a triple-zeta basis with spin–orbit core potentials on heavy atoms. A light degenerate radical has its first-order lowering instead, and a free F, Cl or Br atom has its hydride's shift plus that lowering (an atom's from the DFT code's built-in PBE atom)."}, "check_against_measurements": "This reaction counts as unchecked, as the check had too few cases like it. On 30 measured exchange enthalpies (nearly all the mean, per ligand, of replacing all of a centre's halides, methyls or hydrides with HF or water), ωB97M-V is off by a mean of 5 kJ/mol (11%), and passes the marks that were set beforehand.", "check_of_the_search": "Of 139 random reactions that were searched again, with 2.5 times the effort and other random starts, 0 of 263 species and 2 of 32 saddles came out over 4 kJ/mol lower. The largest fall in a barrier was 41 kJ/mol (13%). The reaction enthalpies moved by a mean of 0.1 kJ/mol (0.04%). That leaves out 1 whose repeat hadn't ended.", "products_less_reactants": {"enthalpy_at_298_K_kJ_per_mol": {"ωB97M-V": 49.0, "PBE0-D3(BJ)": 57.9, "r²SCAN-D4": 68.6, "ωB97M(2)": 64.3, "CCSD(T)": 59.2}, "agreement": "The 5 values agree on its sign. They span 20 kJ/mol, or 40% of ωB97M-V's.", "its_parts_kJ_per_mol": {"ωB97M-V electronic energy": 44.5, "spin–orbit shift": 0.5, "PBE0-D3(BJ) zero-point energy": 8.5, "heating to 298 K": -4.5}, "PBE0-D3(BJ)_entropy_at_298_K_J_per_mol_K": 42, "ωB97M-V_Gibbs_energy_at_1_bar_kJ_per_mol": {"298 K": 36, "500 K": 28, "700 K": 21}, "D3(BJ)_dispersion's_part_of_PBE0's_value_kJ_per_mol": 7.8}, "barrier": {"path": "One step, in the reactant's spin, in which one molecule of the co-reactant binds to the centre, and passes a hydrogen to the leaving ligand's donor atom. No other mechanism was searched, and one may be faster.", "search": "It's the lowest found in 16 tries with the learned potential OrbMol-v2, refined in PBE0-D3(BJ). It was followed downhill to both sides in PBE0-D3(BJ) too.", "check_against_measurements": "This kind of step is unchecked, as the check had no such case. A check on 9 measured activation energies (of β-hydride elimination from alkyls of B, Al and Ga, and of the decay of SiH4, Si2H6 and GeH4) missed its marks, as only 5 gave a saddle in PBE0. With ωB97M-V added for such saddles, 9 of the same cases give one, and ωB97M-V is off by a mean of 10 kJ/mol (6.3%), and most on Si2H6, whose saddle lies under its products. Its changes between like molecules are 83% off, and too few are clear for a verdict.", "from_the_separate_reactants_to_the_saddle_without_tunnelling": {"enthalpy_at_298_K_kJ_per_mol": {"ωB97M-V": 109.2, "PBE0-D3(BJ)": 96.5, "r²SCAN-D4": 100.9, "ωB97M(2)": 108.1, "CCSD(T)": 107.2}, "agreement": "The 5 values agree on its sign. They span 13 kJ/mol, or 12% of ωB97M-V's.", "its_parts_kJ_per_mol": {"ωB97M-V electronic energy": 104.3, "spin–orbit shift": 1.4, "PBE0-D3(BJ) zero-point energy": 11.5, "heating to 298 K": -8.0}, "PBE0-D3(BJ)_entropy_at_298_K_J_per_mol_K": -116, "ωB97M-V_Gibbs_energy_at_1_bar_kJ_per_mol": {"298 K": 144, "500 K": 169, "700 K": 195}, "D3(BJ)_dispersion's_part_of_PBE0's_value_kJ_per_mol": -7.3}, "saddle_in_PBE0-D3(BJ)": {"imaginary_wavenumber_cm⁻¹": 390, "breaking": [{"bond": "H–H", "length_Å": 0.918, "order": 0.48}, {"bond": "W–Br", "length_Å": 2.808, "order": 0.37}], "forming": [{"bond": "Br–H", "length_Å": 1.855, "order": 0.31}, {"bond": "W–H", "length_Å": 1.882, "order": 0.29}], "moving_hydrogen's_intrinsic_charge_e": 0.12, "centre's_intrinsic_charge_e": 1.3, "atoms_Å": "W 0.000 0.000 0.000; O -0.436 -1.480 0.648; Br -2.198 0.426 -0.964; Br 1.220 -0.576 -1.967; Br 1.839 0.341 1.563; Br 0.414 2.718 -0.571; H -0.788 1.112 1.297; H -0.455 1.800 0.787"}}, "rates": {"method": "Transition-state theory for this one path, with no tunnelling or recrossing, for a free precursor molecule in 100 Pa of the co-reactant. It's capped where the step or its reverse would outrun the collisions of hard spheres 5 Å across. It's the forward rate alone, in the high-pressure limit, so a small molecule at a reactor's pressure can be far slower, and a surface far faster. The rates aren't checked against measurements, and an error of 10 kJ/mol changes one 8-fold at 300 °C. The methods share their entropies, whose error can be tenfold too, and isn't in the spread.", "200 °C": {"log10_of_the_rate_per_s": {"ωB97M-V": -8.3, "PBE0-D3(BJ)": -6.9, "r²SCAN-D4": -7.4, "ωB97M(2)": -8.2, "CCSD(T)": -8.1}, "spread_across_methods_in_powers_of_ten": 1.4, "in_ωB97M-V": {"set_by": "the saddle", "ΔH_kJ_per_mol": 106, "log10_of_the_prefactor_of_exp(−ΔH/RT)_per_s": 3.5}}, "300 °C": {"log10_of_the_rate_per_s": {"ωB97M-V": -6.2, "PBE0-D3(BJ)": -5.0, "r²SCAN-D4": -5.4, "ωB97M(2)": -6.1, "CCSD(T)": -6.0}, "spread_across_methods_in_powers_of_ten": 1.2, "in_ωB97M-V": {"set_by": "the saddle", "ΔH_kJ_per_mol": 105, "log10_of_the_prefactor_of_exp(−ΔH/RT)_per_s": 3.4}}, "400 °C": {"log10_of_the_rate_per_s": {"ωB97M-V": -4.7, "PBE0-D3(BJ)": -3.7, "r²SCAN-D4": -4.1, "ωB97M(2)": -4.6, "CCSD(T)": -4.5}, "spread_across_methods_in_powers_of_ten": 1.0, "in_ωB97M-V": {"set_by": "the saddle", "ΔH_kJ_per_mol": 104, "log10_of_the_prefactor_of_exp(−ΔH/RT)_per_s": 3.4}}}, "species": [{"species": "WOBr4", "name": "tetrabromooxotungsten", "formula": "Br4OW", "spin": "singlet", "starts_relaxed": {"by the learned potential": 16, "by DFT, until clearly higher": 3}, "in_PBE0-D3(BJ)": {"bonds_to_the_centre": [{"ligand": "O", "count": 1, "distances_Å": {"W–O": 1.661}, "bond_order": 1.99, "relaxed_force_constant_N_per_m": 1012, "ligand's_intrinsic_charge_e": -0.4}, {"ligand": "Br", "count": 4, "distances_Å": {"W–Br": 2.441}, "bond_order": 0.91, "relaxed_force_constant_N_per_m": 182, "ligand's_intrinsic_charge_e": -0.25}], "angles_degrees": {"Br–W–Br": [87, 153], "Br–W–O": [104]}, "centre's_charge_e": {"intrinsic": 1.38, "Bader": 2.41}, "dipole_moment_D": 0.7, "highest_filled_level_eV": -8.02, "orbital_gap_eV": 3.07, "zero_point_energy_kJ_per_mol": 18.1, "entropy_at_298_K_J_per_mol_K": 426, "strongest_harmonic_infrared_bands_[cm⁻¹,km/mol]": [[233, 17], [254, 1], [276, 177], [1087, 81]], "atoms_Å": "W 0.000 0.000 0.000; O -0.676 -0.712 1.339; Br -1.926 0.568 -1.387; Br 0.376 -1.869 -1.523; Br 2.396 -0.070 0.460; Br 0.097 2.366 0.592"}}, {"species": "H2", "name": "hydrogen", "formula": "H2", "smiles": "[H][H]", "spin": "singlet"}, {"species": "W(O)HBr3", "name": "tribromohydridooxotungsten", "formula": "HBr3OW", "spin": "singlet", "starts_relaxed": {"by the learned potential": 16, "by DFT, until clearly higher": 3}, "in_PBE0-D3(BJ)": {"bonds_to_the_centre": [{"ligand": "O", "count": 1, "distances_Å": {"W–O": 1.667}, "bond_order": 1.96, "relaxed_force_constant_N_per_m": 992, "ligand's_intrinsic_charge_e": -0.44}, {"ligand": "H", "count": 1, "distances_Å": {"W–H": 1.685}, "bond_order": 0.75, "relaxed_force_constant_N_per_m": 249, "ligand's_intrinsic_charge_e": -0.15}, {"ligand": "Br", "count": 2, "distances_Å": {"W–Br": 2.416}, "bond_order": 0.96, "relaxed_force_constant_N_per_m": 208, "ligand's_intrinsic_charge_e": -0.22}, {"ligand": "Br", "count": 1, "distances_Å": {"W–Br": 2.428}, "bond_order": 0.89, "relaxed_force_constant_N_per_m": 209, "ligand's_intrinsic_charge_e": -0.28}], "angles_degrees": {"Br–W–Br": [95, 145], "Br–W–H": [75, 138], "Br–W–O": [103, 116], "H–W–O": [106]}, "centre's_charge_e": {"intrinsic": 1.31, "Bader": 2.32}, "dipole_moment_D": 0.91, "highest_filled_level_eV": -8.15, "orbital_gap_eV": 3.8, "zero_point_energy_kJ_per_mol": 37.1, "entropy_at_298_K_J_per_mol_K": 400, "strongest_harmonic_infrared_bands_[cm⁻¹,km/mol]": [[237, 20], [276, 104], [928, 30], [1085, 102], [2084, 42]], "atoms_Å": "W 0.000 0.000 0.000; O -0.783 -1.082 -0.997; H 1.638 -0.380 -0.114; Br 0.904 1.602 -1.567; Br -1.404 1.605 1.161; Br 0.469 -1.330 1.962"}}, {"species": "HBr", "name": "hydrogen bromide", "formula": "HBr", "smiles": "Br", "spin": "singlet"}], "run_times": ["search over shapes, conformers and spins, with the learned potential OrbMol-v2, 4 runs (2 to 6 atoms): 10 to 26 s each on 4 vCPUs (AMD EPYC).", "PBE0-D3(BJ) relaxations and vibrations, in the DFT code, 2 runs (6 atoms): 568 to 614 s each on 8 vCPUs (AMD EPYC).", "single points in four functionals, with PBE0's charges and bond orders, in the DFT code, 3 runs (6 to 8 atoms): 84 to 219 s each on 8 vCPUs (AMD EPYC).", "PBE0-D3(BJ) relaxations and vibrations, in the DFT code, 2 runs (2 atoms): 3 to 6 s each on 4 vCPUs (AMD EPYC).", "single points in four functionals, with PBE0's charges and bond orders, in the DFT code, 2 runs (2 atoms): 10 s each on 4 vCPUs (AMD EPYC).", "PBE0 single points without and with spin–orbit coupling, in the DFT code, 4 runs (2 to 6 atoms): 3 to 23 s each on 4 vCPUs (AMD EPYC).", "CCSD(T) in a triple-zeta basis, and MP2 in a quadruple-zeta one, in the DFT code, 3 runs (6 to 8 atoms): 110 to 298 s each on 16 vCPUs (AMD EPYC).", "CCSD(T) in a triple-zeta basis, and MP2 in a quadruple-zeta one, in the DFT code, 2 runs (2 atoms): 3 s each on 4 vCPUs (AMD EPYC).", "search for the saddle point, with the learned potential OrbMol-v2 (8 atoms): 70 s on 4 vCPUs (AMD EPYC).", "PBE0-D3(BJ) saddle search and vibrations, in the DFT code (8 atoms): 1,172 s on 8 vCPUs (AMD EPYC).", "PBE0 single points without and with spin–orbit coupling, in the DFT code (8 atoms): 16 s on 8 vCPUs (AMD EPYC)."]}